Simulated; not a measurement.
{"formula": "WMn2Ni9", "space_group": "P4/mmm", "property": "magnetic moments under pressure", "method": {"name": "r²SCAN, from cells of slightly less and more volume with the shape and atoms relaxed, at 0 K", "program": "dft", "known_error": "In our tests of r²SCAN on three strongly magnetic metals, the net moment's fall with pressure was within 12% of the measured one in two of them, but three times too small in YFe₂, and in 29 crystals whose d ln m/d ln V was 1 or more, another meta-GGA found no magnetic order in half, and typically differed by a factor of two in the rest."}, "notes": ["The values leave out spin–orbit coupling.", "The remaining notes are on the crystal's structure and ground state.", "r²SCAN can give a metal moments that are too large, or that the real one lacks, and can choose the wrong order."], "values": {"log_moment_slope_with_log_volume": 0.58, "hydrostatic_bulk_modulus_GPa": 208}, "structure": {"cell": {"a": 3.57, "c": 10.709}, "sites": [["W", "1a", 0, 0, 0], ["Mn", "2g", 0, 0, 0.3382], ["Ni", "1c", 0.5, 0.5, 0], ["Ni", "2e", 0, 0.5, 0.5], ["Ni", "2h", 0.5, 0.5, 0.3325], ["Ni", "4i", 0, 0.5, 0.1657]], "relaxed_in": "r²SCAN", "starting_structure": "a calculated one from the Alexandria database"}, "ground_state": {"method": "r²SCAN", "program": "dft", "energy_above_hull_meV_per_atom": 18, "magnetic_order": "antiferromagnetic"}, "notes_on_the_results": {"notes": ["With 2% less and more volume (steps of 0.02 in ln V), and the shape and atoms relaxed, in the same magnetic order, the pressure changes by +4.37 and −3.95 GPa, which is a bulk modulus of 208 GPa. Each 1% of volume changes a by 0.33% and c by 0.35%.", "The integral of the spin density's size, which is 1.10 μB per atom, changes by −1.17% when squeezed and by +1.16% when stretched, so d ln m/d ln V is 0.58."]}, "run_times": {"this_property": ["r²SCAN relaxation in a fixed cell, 7 runs (24 atoms, 392 k-points, spin-polarised): from 34 s (1 step) to 2.4 min (4 steps) on 16 vCPUs, summing to 8.3 min."]}}